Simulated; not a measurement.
{"formula": "Re4Si7", "space_group": "Cm", "property": "the band gap in LAK, TASK, mTASK or HLE17, semilocal stand-ins for a hybrid", "method": {"name": "a meta-GGA made for gaps, starting from the crystal as relaxed in r²SCAN", "program": "VASP 6.6.1", "settings": {"functional": "LAK"}, "run_in": "LAK", "in_general": "Each meta-GGA is self-consistent on the ground state's structure and magnetic order, without spin–orbit coupling. In our tests against measured gaps, mean errors for s–p semiconductors and wide-gap insulators were: TASK +0.1 and −0.5 eV, mTASK +0.4 and +0.5, LAK −0.2 and −2.4, HLE17 −0.3 and −1.7, and r²SCAN −0.6 and −2.5. All were low for oxides with empty d shells, and TASK averaged −0.7 in oxides and fluorides. VASP gives the levels, and our own scripts find the band edges. Any check in GPAW calls Libxc through a wrapper of our own for LAK and HLE17, and makes some of its PAW files afresh.", "caveats": ["The semiconductor called ReSi₂ lacks an eighth of that Si. This is Re₄Si₇, with those vacancies ordered."]}, "structure": {"cell": {"a": 23.149, "b": 3.141, "c": 8.287, "beta": 92.82}, "sites": [["Re", "2a", 0, 0, 0], ["Re", "2a", 0.1161, 0, 0.8585], ["Re", "2a", 0.2455, 0, 0.7395], ["Re", "2a", 0.3711, 0, 0.6078], ["Re", "2a", 0.4972, 0, 0.4774], ["Re", "2a", 0.6223, 0, 0.3676], ["Re", "2a", 0.7462, 0, 0.2566], ["Re", "2a", 0.8706, 0, 0.1137], ["Si", "2a", 0.0381, 0, 0.2838], ["Si", "2a", 0.0774, 0, 0.5743], ["Si", "2a", 0.1728, 0, 0.1298], ["Si", "2a", 0.2035, 0, 0.4497], ["Si", "2a", 0.3287, 0, 0.3127], ["Si", "2a", 0.3414, 0, 0.8926], ["Si", "2a", 0.4528, 0, 0.1852], ["Si", "2a", 0.5301, 0, 0.7793], ["Si", "2a", 0.5823, 0, 0.0718], ["Si", "2a", 0.6634, 0, 0.6761], ["Si", "2a", 0.7597, 0, 0.9702], ["Si", "2a", 0.7896, 0, 0.5454], ["Si", "2a", 0.9157, 0, 0.4161], ["Si", "2a", 0.9227, 0, 0.797]], "relaxed_in": "r²SCAN", "starting_structure": "a calculated one from the Materials Project"}, "values": {"band_gap_in_LAK_in_eV": 0, "excess_of_the_least_direct_gap_over_the_band_gap_in_LAK_in_eV": null}, "notes_on_the_results": {"notes": ["Band gap in LAK, by VASP, on the structure that r²SCAN gave: none, or under 0.05 eV, as the valence and conduction bands touch or nearly do. The valence bands' top is at the zone-boundary point k = (1, 0, 0), and the conduction bands' bottom at a point near k = (1, 0.14, 0). Here k is in the reciprocal axes of the conventional cell.", "Band gap in r²SCAN itself, by our DFT code in the ground state: none, as the valence and conduction bands overlap, by at least 0.03 eV. The valence bands' top is at the zone-boundary point k = (1, 0, 0), and the conduction bands' bottom at a point near k = (1, 0.16, 0)."]}, "run_times": {"this_calculation": ["VASP, LAK ground state and band-edge search (22 atoms, 80 k-points): 30 min on 16 vCPUs (AMD EPYC)."]}}